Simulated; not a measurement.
{"formula": "YMg14Cu", "space_group": "Amm2", "property": "orbital make-up of the electronic states", "method": {"name": "r²SCAN, with Löwdin's projections of the states", "program": "our DFT code", "known_error": "In our tests on 61 crystals, our DFT code and VASP agreed within 0.05 eV on a centre and 1 point on a share nine times in ten, but another choice of orbitals often changes a share by 10 to 60% of itself, and typically moves a centre by 0.1 eV, or by 0.3 for an early metal's d and 0.7 for a metal's p."}, "notes": ["Our DFT code projects the states on free atoms' orbitals, made orthogonal by Löwdin's method, and our own script averages over energy, so counts and shares are approximate.", "A shell's centre is the mean energy of the middle 80% of its filled states, over all its element's atoms, and its marks are the means around their 10% and 90% points. Its count includes its share of the bonds, so a formally empty shell has one too.", "Energies are from the Fermi level, and states are counted down to −12 eV, or −17 for Y 4d. A shell may have gaps between its marks, so its centre is a mean and needn't be a level. Weight in a distant band can pull a mark far out, and the centre too.", "Densities of states are of both spins, and are converged to about 5%, except beside narrow peaks and in dips. Those at the Fermi level are averaged over about 0.1 eV, so beside a steep edge they take in its tail.", "The d shell of Y is wide enough to take in part of the neighbours' states, so its weight in the filled states and at the Fermi level can be too high."], "caution": "Some of these results are doubtful; see the notes after them.", "values": {"filled_shells": {"Y 4d": {"electrons_per_atom": 3.0, "centre_eV": -1.34, "lower_mark_eV": -3.6, "upper_mark_eV": -0.2}, "Cu 3d": {"electrons_per_atom": 9.8, "centre_eV": -2.89, "lower_mark_eV": -3.2, "upper_mark_eV": -2.4}}, "states_at_the_fermi_level_per_eV_per_atom": 0.42, "mean_states_per_eV_per_atom_in_ranges_from_the_fermi_level": {"−1.5 to 0 eV": 0.44, "−0.3 to 0 eV": 0.41, "0 to 0.3 eV": 0.41, "0 to 1.5 eV": 0.46}, "shares_at_the_fermi_level_percent": {"Y 4d": 24, "Cu 3d": 1, "the rest": 75}, "states_at_the_fermi_level_per_eV_per_atom_of_its_element": {"Y 4d": 1.59, "Cu 3d": 0.078}}, "structure": {"cell": {"a": 10.144, "b": 6.186, "c": 11.463}, "sites": [["Y", "2a", 0, 0, 0], ["Mg", "2b", 0.5, 0, 0.0199], ["Mg", "2b", 0.5, 0, 0.5161], ["Mg", "4c", 0.2153, 0, 0.3739], ["Mg", "4c", 0.2609, 0, 0.8531], ["Mg", "4d", 0, 0.2386, 0.7482], ["Mg", "4e", 0.5, 0.2437, 0.2681], ["Mg", "8f", 0.2491, 0.249, 0.6081], ["Cu", "2a", 0, 0, 0.5413]], "relaxed_in": "r²SCAN", "starting_structure": "a calculated one from the Alexandria database"}, "ground_state": {"method": "r²SCAN", "program": "our DFT code", "energy_above_hull_meV_per_atom": 63, "magnetic_order": "none"}, "notes_on_the_results": {"notes": ["Within 1.5 eV of the Fermi level the density of states, per eV and atom and averaged over about 0.1 eV, is highest (0.52) at +1.15 eV. Within 1.5 eV of the Fermi level it is lowest (0.40) at −0.25 eV.", "The rest of the states lies in shells that aren't named, such as most elements' outer s, or in no orbital, as between the atoms. At the Fermi level it is so large that the named shells are a poor description. Most metals' empty p shells aren't projected on, so their neighbours' counts and shares take in part of that weight.", "The remaining notes are on the crystal's structure and ground state.", "Learned potentials relaxed some other structures of this formula and put them higher, and DFT didn't calculate them, so one may still be lower."]}, "run_times": {"this_property": ["Our DFT code, r²SCAN single point with density of states (16 atoms, 196 k-points, 1,008-point k-mesh for the density of states): 55 s on 16 vCPUs (AMD EPYC)."]}}